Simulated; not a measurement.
{"formula": "Tl3AsSe3", "space_group": "R3m", "property": "relaxed structure and ground state", "method": {"name": "revPBE+D3", "program": "dft", "in_general": "The crystal is relaxed with density functional theory in a plane-wave PAW code, using revPBE+D3, with spin. That is revPBE, a GGA functional, with the D3(BJ) correction for dispersion forces. DFT starts from a learned potential's guess (PET-MAD or PET-OMat) where that lies near the starting structure, and from the starting structure too where the guess goes far. A few collinear magnetic orders are tried wherever a moment survives, and the relaxation keeps the starting symmetry unless such an order lowers it. All this is at 0 K, for perfectly ordered crystals, without zero-point energy, spin–orbit coupling or a Hubbard U.", "caveats": ["Spin–orbit coupling, which is left out, may narrow or close this gap. In our tests on 202 insulators with thallium, pooled over methods from PBE and r²SCAN to hybrids and G₀W₀, it took 0.15 eV off the gap in the median, and up to 1.0."]}, "structure": {"cell": {"a": 9.807, "c": 7.112}, "sites": [["Tl", "9b", 0.1262, 0.8738, 0], ["As", "3a", 0, 0, 0.5943], ["Se", "9b", 0.1274, 0.8726, 0.443]], "relaxed_in": "revPBE+D3", "starting_structure": "a calculated one from the Materials Project", "before_relaxation": {"space_group": "R3m", "cell": {"a": 10.11, "c": 7.133}, "sites": [["Tl", "9b", 0.1321, 0.8679, 0], ["As", "3a", 0, 0, 0.5914], ["Se", "9b", 0.1235, 0.8765, 0.4455]]}}, "values": {"volume_Å3_per_atom": 28.2, "density_g_per_cm3": 7.78, "formation_energy_eV_per_atom": -0.294, "band_gap_eV": 0.46, "least_direct_gap_eV": 0.46, "magnetic_order": "none"}, "notes_on_the_results": {"notes": ["Relaxed Tl₃AsSe₃: space group R3m, 7 atoms in the primitive cell, 28.20 Å³ per atom, 7.78 g/cm³", "Neighbours: Tl has 5 Se (1 at 3.15, 2 at 3.17 and 2 at 3.44 Å) and 2 Tl at 3.71 Å [1 more Se at 3.96 Å]. As has 3 Se at 2.42 Å [AsSe₃ trigonal pyramid]. Se has 1 As at 2.42 Å and 5 Tl (1 at 3.15, 2 at 3.17 and 2 at 3.44 Å). The shortest Tl–As distance is 3.59 Å.", "Formation energy: −0.294 eV per atom, from hcp Tl (space group P6_3/mmc), grey As (space group R-3m) and trigonal Se (space group P3_121).", "Magnetism: no moments survive from a start with parallel spins.", "Band gap (revPBE+D3): 0.46 eV, direct, at the zone-boundary point k = (0, 1, 0.5). Spin–orbit coupling, which is left out, may narrow or close this gap. In our tests on 202 insulators with thallium, pooled over methods from PBE and r²SCAN to hybrids and G₀W₀, it took 0.15 eV off the gap in the median, and up to 1.0. Here k is in the reciprocal axes of the conventional cell."]}, "run_times": {"this_calculation": ["revPBE+D3 single point (7 atoms, 54 k-points, spin-polarised): 19 s on 4 vCPUs (Intel Xeon).", "revPBE+D3 relaxation, 2 runs (7 atoms): 38 s (100 k-points, 11 steps) and 46 s (6×6×6 k-mesh, 5 steps) on 4 vCPUs.", "revPBE+D3 single point with band energies, 2 runs (7 atoms, 5×5×5 k-mesh): 5 s (bands at 17 k-points) and 14 s (bands at 103 k-points) on 4 vCPUs (AMD EPYC).", "s-dftd3, D3 dispersion energies at several volumes (7 atoms): 1 s on 4 vCPUs (AMD EPYC).", "Together these used 8.2 vCPU-minutes."]}}